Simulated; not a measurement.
{"material": "amorphous La₅₄Ga₁₀Ti₅Te₃₁ oxide", "family": "optical oxide films and glasses", "design": {"base": "La", "second": "Ti", "second_percent": 5, "third": "Ga", "third_percent": 10, "fourth": "Te", "fourth_percent": 31}, "nominal_atomic_percent": {"Ga": 3.73, "La": 20.15, "O": 62.69, "Te": 11.57, "Ti": 1.87}, "method": "One cell of this glass, which learned potentials quenched from the melt and DFT then relaxed. One cell's values scatter about the glass's. Springs kept the hot anions from pairing. So fast a quench leaves more disorder than a real glass has, and the composition may really crystallise or unmix. VASP then calculated the cells in r²SCAN+rVV10 at one k-point, without spin. A cell counts as relaxed if no force is over 0.15 eV/Å. A learned potential proposes how the ions follow a strain or a field, and directions in which it slides are pinned. That can leave one cell's modulus a fifth too high. The moduli are Voigt's averages, an upper bound. Neighbours are counted within 1.32 times the cation's usual distance to its three nearest anions, and their means are over the cations. The mean bond length averages each kind of bond's median. The formation energy is from the elements' crystals and molecules, whose runs had their own cutoff and k-meshes, with no correction. The electrons' responses are plain r²SCAN's. The spectrum is of independent electrons on a finer mesh, with the empty bands raised by HSE06's shift. Tauc's line is fitted where α is 30,000 to 200,000 per cm, and no gap is given where it ends well below the cells' lowest transitions. The index is at 633 nm, from ε∞ in a finite field, with that spectrum's dispersion.", "check_against_measurements": {"summary": "Against measurements on dense films and bulk glasses of oxides and oxynitrides, this method's mean error, and its root-mean-square error in a change, were: density 1% low and 5% (45 cases); Young's modulus 18% low and 21% (29 cases); index 1% high and 3% (34 cases); dielectric constant κ 3% low and 37% (76 cases); Tauc gap 13% low and 23% (31 cases, and 1 with no value). Over amorphous materials of all sorts, they were 1% high and 2% for 50 bond lengths, and 1% high and 13% for 53 coordination numbers. No formation energy or thermal conductivity was compared.", "properties": {"density": {"bar": "met", "least_change_taken_as_resolved": "12%"}, "Young's modulus": {"bar": "missed, with an error in a change of 21% (23% among films), against a bar of 11% and 64% for predicting no change", "least_change_taken_as_resolved": "26%"}, "refractive index": {"bar": "missed, with an error in a change of 4.1% among films, against a bar of 3.5% and 19% for predicting no change", "least_change_taken_as_resolved": "7%"}, "dielectric constant κ": {"bar": "missed, with an error in a change of 37% (45% among films), against a bar of 15% and 90% for predicting no change", "least_change_taken_as_resolved": "57%"}, "Tauc gap": {"bar": "missed, with an error in a change of 23%, against a bar of 9% and 39% for predicting no change", "least_change_taken_as_resolved": "26%"}, "mean bond length": {"bar": "missed, with an error in a change of 2.7% among films, against a bar of 2% and 22% for predicting no change", "least_change_taken_as_resolved": "4%"}, "mean coordination number": {"bar": "missed, with an error in a change of 13% (15% among films), against a bar of 10% and 69% for predicting no change", "least_change_taken_as_resolved": "17%"}}}, "known_limit": "In the comparison with measurements, five of nine films with much La or Zr had a calculated κ of 1.6 to 1.8 times the measured one, though two of LaLuO₃ had a third too little. So a rise in κ that comes from adding either may not be real.", "atoms_in_the_cell": {"Ga": 3, "La": 21, "O": 64, "Te": 12, "Ti": 2}, "density_g_per_cm3": 5.919, "youngs_modulus_gpa": 62.177, "mean_coordination": 5.974, "mean_bond_length_angstrom": 2.329, "formation_energy_ev_per_atom": -2.742, "static_dielectric_constant": 22.329, "refractive_index": 2.09, "tauc_gap_ev": 3.914, "bulk_modulus_gpa": 46.999, "shear_modulus_gpa": 24.297, "electronic_dielectric_constant": 4.181, "hse06_gap_between_levels_at_gamma_ev": 3.813, "failures": [], "structure_from_the_learned_potential": {"cubic_cell_side_angstrom": 11.709, "positions_angstrom": {"Ga": [[0.736, 1.594, 3.628], [2.196, 7.154, 1.575], [8.444, 10.324, 7.628]], "La": [[10.56, 0.208, 9.674], [11.079, 5.287, 1.112], [8.515, 2.695, 7.609], [7.777, 6.371, 2.466], [10.515, 8.426, 11.375], [2.148, 6.448, 10.119], [4.796, 4.747, 1.069], [4.949, 8.52, 0.663], [10.186, 0.425, 5.412], [7.198, 2.786, 3.599], [1.222, 2.349, 0.028], [7.29, 6.254, 10.037], [0.967, 7.282, 5.466], [9.518, 0.165, 1.438], [1.492, 10.746, 1.946], [5.281, 0.347, 7.523], [10.429, 4.174, 4.663], [2.515, 10.432, 6.025], [2.624, 10.781, 9.642], [4.736, 0.719, 0.624], [10.698, 5.026, 9.258]], "O": [[2.816, 8.855, 1.687], [0.302, 3.585, 2.864], [0.996, 4.857, 5.308], [8.508, 4.162, 9.408], [11.404, 0.58, 0.191], [2.039, 1.671, 2.274], [1.845, 0.064, 4.249], [0.755, 4.652, 10.744], [7.499, 4.552, 5.759], [0.405, 8.993, 3.921], [10.281, 3.307, 11.587], [9.086, 2.389, 5.254], [9.549, 6.243, 11.201], [5.722, 4.307, 10.442], [10.722, 7.995, 6.759], [0.381, 9.951, 9.84], [6.044, 3.032, 7.655], [8.447, 1.539, 10.473], [6.507, 10.761, 0.602], [4.126, 9.912, 7.723], [3.774, 6.243, 2.986], [10.029, 5.261, 6.785], [0.19, 2.167, 5.294], [5.045, 3.395, 5.092], [8.795, 6.96, 8.405], [2.657, 11.663, 0.037], [7.004, 0.608, 5.75], [1.36, 8.862, 7.368], [0.781, 7.185, 0.359], [3.889, 8.745, 10.144], [1.165, 5.554, 7.872], [10.335, 6.885, 4.436], [5.162, 11.614, 9.981], [10.892, 2.479, 8.166], [6.613, 8.9, 10.361], [5.82, 8.112, 3.112], [5.591, 7.171, 8.465], [4.503, 11.588, 5.217], [3.259, 8.463, 4.702], [6.416, 6.582, 0.562], [3.926, 11.329, 2.572], [8.91, 0.406, 7.761], [8.177, 11.503, 3.488], [1.195, 6.175, 2.953], [2.352, 4.385, 1.346], [2.906, 0.645, 7.602], [6.334, 4.715, 2.743], [9.976, 7.401, 1.885], [9.018, 10.362, 11.273], [11.011, 0.545, 3.183], [6.669, 10.036, 7.884], [9.193, 4.581, 2.709], [11.628, 7.351, 9.408], [3.544, 6.585, 0.31], [1.147, 1.247, 9.54], [0.246, 0.035, 7.216], [3.406, 4.479, 8.929], [3.189, 6.102, 6.113], [3.705, 2.796, 11.306], [9.848, 9.706, 8.608], [5.183, 1.951, 2.613], [8.053, 2.084, 1.419], [10.894, 9.766, 1.715], [8.596, 10.025, 5.754]], "Te": [[8.399, 3.14, 11.484], [3.733, 1.056, 3.803], [5.735, 4.492, 6.406], [4.528, 3.131, 9.599], [7.188, 10.752, 10.537], [9.154, 6.936, 6.551], [2.292, 4.586, 6.748], [7.046, 10.729, 4.766], [10.334, 8.662, 3.306], [1.005, 1.726, 7.658], [2.032, 4.422, 3.195], [4.64, 7.246, 4.341]], "Ti": [[11.554, 8.83, 8.391], [5.252, 8.835, 8.817]]}}, "structure_relaxed_by_dft": {"cubic_cell_side_angstrom": 11.746, "positions_angstrom": {"Ga": [[0.772, 1.595, 3.637], [2.177, 7.183, 1.589], [8.47, 10.385, 7.627]], "La": [[10.607, 0.226, 9.666], [11.084, 5.316, 1.135], [8.549, 2.691, 7.646], [7.769, 6.361, 2.474], [10.544, 8.461, 11.403], [2.115, 6.485, 10.16], [4.8, 4.794, 1.042], [4.942, 8.556, 0.695], [10.275, 0.43, 5.441], [7.305, 2.748, 3.582], [1.2, 2.368, 0.039], [7.309, 6.277, 10.065], [0.956, 7.315, 5.493], [9.568, 0.139, 1.465], [1.493, 10.773, 1.978], [5.282, 0.372, 7.571], [10.499, 4.178, 4.705], [2.536, 10.461, 6.018], [2.614, 10.794, 9.656], [4.692, 0.684, 0.625], [10.738, 5.055, 9.285]], "O": [[2.823, 8.878, 1.692], [0.331, 3.624, 2.88], [1.035, 4.889, 5.343], [8.531, 4.209, 9.428], [11.389, 0.609, 0.152], [1.976, 1.619, 2.193], [1.816, 0.045, 4.281], [0.735, 4.702, 10.821], [7.533, 4.558, 5.807], [0.404, 8.993, 3.906], [10.297, 3.354, 11.615], [9.156, 2.394, 5.293], [9.567, 6.283, 11.229], [5.723, 4.341, 10.457], [10.739, 8.025, 6.786], [0.365, 9.975, 9.874], [6.067, 2.991, 7.655], [8.5, 1.604, 10.365], [6.471, 10.775, 0.601], [4.149, 9.951, 7.731], [3.793, 6.215, 3.054], [10.079, 5.309, 6.787], [0.23, 2.186, 5.313], [5.166, 3.311, 5.046], [8.832, 6.973, 8.434], [2.667, 11.611, 0.03], [6.997, 0.616, 5.815], [1.33, 8.927, 7.379], [0.747, 7.229, 0.377], [3.902, 8.764, 10.155], [1.16, 5.555, 7.911], [10.375, 6.93, 4.426], [5.121, 11.68, 10.014], [10.953, 2.509, 8.212], [6.62, 8.931, 10.4], [5.801, 8.078, 3.127], [5.666, 7.222, 8.458], [4.535, 11.642, 5.217], [3.246, 8.474, 4.702], [6.412, 6.627, 0.569], [3.883, 11.336, 2.599], [8.995, 0.416, 7.736], [8.244, 11.693, 3.557], [1.206, 6.188, 2.967], [2.392, 4.385, 1.383], [2.885, 0.642, 7.59], [6.386, 4.638, 2.646], [9.953, 7.424, 1.887], [8.994, 10.383, 11.336], [11.042, 0.567, 3.194], [6.7, 10.119, 7.971], [9.233, 4.587, 2.77], [11.655, 7.384, 9.428], [3.521, 6.62, 0.321], [1.18, 1.28, 9.559], [0.244, 0.076, 7.263], [3.374, 4.519, 9.037], [3.174, 6.186, 6.19], [3.757, 2.791, 11.373], [9.87, 9.761, 8.632], [5.346, 1.709, 2.739], [8.103, 2.042, 1.313], [10.937, 9.759, 1.715], [8.594, 10.076, 5.75]], "Te": [[8.427, 3.141, 11.459], [3.802, 1.032, 3.826], [5.758, 4.419, 6.388], [4.51, 3.171, 9.651], [7.196, 10.76, 10.594], [9.18, 6.961, 6.59], [2.324, 4.634, 6.789], [7.093, 10.839, 4.756], [10.367, 8.666, 3.309], [1.038, 1.756, 7.682], [2.052, 4.457, 3.22], [4.636, 7.258, 4.393]], "Ti": [[11.572, 8.872, 8.412], [5.27, 8.872, 8.829]]}}, "run_times": ["melt and quench on the learned potential PET-MAD-S 1.6 (with VASP's single points, to correct its pressure), 6 runs (99 to 102 atoms): 9,459 to 15,771 s each on 4 vCPUs (AMD EPYC).", "r²SCAN+rVV10 relaxation in VASP, 6 runs (99 to 102 atoms): 1,536 to 5,293 s each on 16 vCPUs (AMD EPYC, Intel Xeon).", "r²SCAN response to a field in VASP, 4 runs (99 to 102 atoms): 2,366 to 3,545 s each on 16 vCPUs (AMD EPYC, Intel Xeon).", "r²SCAN+rVV10 force constants in VASP, 4 runs (99 to 102 atoms): 2,055 to 4,644 s each on 16 vCPUs (AMD EPYC, Intel Xeon).", "r²SCAN+rVV10 elastic constants in VASP, 6 runs (99 to 102 atoms): 3,564 to 9,884 s each on 16 vCPUs (AMD EPYC).", "HSE06 levels in VASP, 4 runs (99 to 102 atoms): 312 to 583 s each on 16 vCPUs (AMD EPYC, Intel Xeon).", "r²SCAN optical spectrum in VASP, 4 runs (99 to 102 atoms): 1,084 to 2,172 s each on 16 vCPUs (AMD EPYC, Intel Xeon)."]}